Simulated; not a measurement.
{"formula": "Nd2O2Se", "space_group": "P-3m1", "property": "Seebeck coefficient against doping and temperature", "of": {"carriers": "electrons"}, "method": {"name": "Boltzmann equation at a constant relaxation time, on r²SCAN's bands with spin–orbit coupling", "program": "VASP 6.6.1 and BoltzTraP2 26.3.1", "known_error": "In our only tests with gaps over 1 eV in r²SCAN, on three oxides and TiCoSb, whose gaps reach 2.2 eV, it fell short of all 14 measured coefficients, typically by a third."}, "notes": ["The bands are VASP's, with its own PAW files, since our DFT code can't give spin–orbit coupling with the PAW files that we made to hold 4f in the core. So their gap without the coupling can differ from the ground state's.", "BoltzTraP2 interpolated the bands from 144 k-points that symmetry leaves distinct, and misses further points near the edges by about 1 meV.", "Each mass is that of one parabolic band with as many electrons and the same conductivity or Seebeck coefficient.", "The values without an axis are for grains of all orientations side by side.", "While one sign of carrier conducts, the coefficient depends on how the relaxation time changes with energy, and not on its length. The second set of values has scattering in proportion to the density of states, which in doped crystals missed measurements by more, nearly always falling short, and sometimes had the wrong sign.", "The highest power factor is sought among the dopings of 10¹⁷ to 10²¹ per cm³ that give the coefficient the carriers' own sign, and leave the Fermi level within 0.5 eV of the gap.", "Doping only moves the Fermi level in the static crystal's bands, which is crude at 10²¹ per cm³. Phonon drag and polarons are left out, and whether the crystal can be so doped or so heated isn't calculated.", "The remaining notes are on the crystal's structure and ground state.", "Nd is calculated as trivalent, with its 4f electrons held in the core, so their moment and levels are left out. Its PAW file is pslibrary's, regenerated with an added f projector that was set by agreement with VASP.", "The gap in r²SCAN is usually too narrow, but the 4f levels that are left out, above all Pr's and Tb's, can really lie inside a wide gap, and make the real one narrower still."], "caution": "The crystal's structure or ground state is in some doubt; see the notes after the results.", "values": {"net_doping_per_cm3": [1e+18, 1e+19, 1e+20, 1e+21], "seebeck_coefficient_microvolt_per_K": {"300 K": [-492, -296, -123, -31], "600 K": [-583, -386, -198, -63], "900 K": [-638, -441, -248, -93]}, "seebeck_coefficient_with_scattering_by_density_of_states_microvolt_per_K": {"300 K": [-440, -247, -86, -9], "600 K": [-530, -334, -149, -20], "900 K": [-581, -383, -192, -35]}, "seebeck_coefficient_by_axis_microvolt_per_K": {"a": {"300 K": [-492, -296, -122, -30], "600 K": [-582, -385, -197, -61], "900 K": [-637, -439, -246, -91]}, "c": {"300 K": [-493, -298, -124, -33], "600 K": [-586, -388, -200, -67], "900 K": [-642, -445, -252, -100]}}, "conductivity_over_relaxation_time_1e18_per_ohm_m_s": {"300 K": [0.044, 0.44, 4.3, 35], "600 K": [0.042, 0.42, 4.1, 33], "900 K": [0.039, 0.39, 3.8, 32]}, "conductivity_over_relaxation_time_by_axis_1e18_per_ohm_m_s": {"a": {"300 K": [0.05, 0.49, 4.8, 38], "600 K": [0.047, 0.47, 4.5, 36], "900 K": [0.043, 0.43, 4.2, 34]}, "c": {"300 K": [0.034, 0.34, 3.3, 28], "600 K": [0.033, 0.33, 3.2, 27], "900 K": [0.031, 0.31, 3.0, 26]}}, "fermi_level_above_the_conduction_band_bottom_eV": {"300 K": [-0.08, -0.02, 0.07, 0.32], "600 K": [-0.22, -0.1, 0.04, 0.31], "900 K": [-0.39, -0.21, -0.01, 0.29]}, "conductivity_mass_in_electron_masses": {"300 K": [0.63, 0.64, 0.66, 0.81], "600 K": [0.67, 0.67, 0.69, 0.84], "900 K": [0.72, 0.72, 0.73, 0.89]}, "seebeck_mass_in_electron_masses": {"300 K": [0.99, 0.99, 1.0, 1.0], "600 K": [1.0, 1.0, 1.0, 1.1], "900 K": [1.0, 1.0, 1.0, 1.1]}, "highest_power_factor_over_relaxation_time_1e10_W_per_m_K2_s": {"300 K": 6.5, "600 K": 17, "900 K": 30}, "doping_at_that_power_factor_per_cm3": {"300 K": 8e+19, "600 K": 2e+20, "900 K": 4e+20}, "seebeck_coefficient_at_that_power_factor_microvolt_per_K": {"300 K": -135, "600 K": -140, "900 K": -143}, "gap_of_these_bands_eV": 2.37}, "structure": {"cell": {"a": 4.005, "c": 7.042}, "sites": [["Nd", "2d", "1/3", "2/3", 0.2885], ["O", "2d", "1/3", "2/3", 0.6255], ["Se", "1a", 0, 0, 0]], "relaxed_in": "r²SCAN", "starting_structure": "a measured one from the Crystallography Open Database"}, "ground_state": {"method": "r²SCAN", "program": "our DFT code", "energy_above_hull_meV_per_atom": 0, "magnetic_order_without_4f_moments": "none"}, "notes_on_the_results": {"notes": ["The bands have a gap of 2.37 eV, against a gap of 2.52 eV without spin–orbit coupling. The 4f electrons of Nd are held in the core. That leaves out their moments, which would scatter the carriers, and their levels, which may lie in the gap and trap them.", "Within 0.3 eV of their bottom, the conduction bands have minima at K (2 valleys). Valleys with a barrier of under 15 meV between them count as one.", "The remaining notes are on the crystal's structure and ground state.", "Learned potentials relaxed some other structures of this formula and put them higher, and DFT didn't calculate them, so one may still be lower."]}, "run_times": {"this_property": ["VASP, r²SCAN single point, 2 runs (5 atoms): 22 s (75 k-points, light settings) and 41 s (243 k-points) on 4 vCPUs (Intel Xeon).", "VASP, r²SCAN single point with band energies (5 atoms, 144 k-points, bands at 104 k-points): 2.0 min on 4 vCPUs (AMD EPYC).", "VASP, r²SCAN+SOC single point with band energies, 3 runs (5 atoms, 144 k-points): from 3.0 min (bands at 38 k-points) to 4.2 min (bands at 92 k-points) on 16 vCPUs (AMD EPYC), summing to 11 min.", "BoltzTraP2, band interpolation and Boltzmann transport (5 atoms, 4 bands, 144 irreducible k-points): 4 s on 4 vCPUs (AMD EPYC).", "BoltzTraP2, band interpolation and search for valleys (5 atoms, 4 bands, 144 irreducible k-points): 2 s on 4 vCPUs (AMD EPYC).", "Together these used 3.0 vCPU-hours."]}}